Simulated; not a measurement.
{"formula": "Li2CaTiO4", "space_group": "I-42m", "property": "relaxed structure and formation energy", "method": {"name": "r²SCAN", "program": "dft", "known_error": "On oxides and halides in our tests, it missed measured formation enthalpies by 0.07 eV per atom and volumes by 1% on average. Its competing phases and elements may have used any of our builds. Put on one zero, their energies agreed within 0.13 meV per atom in nine of ten, but about one magnetic run in fifty ended in another state."}, "notes": ["A learned potential took the relaxation's first steps, and DFT finished it. No distortion of lower symmetry was looked for, except any that an order of spins or orbitals brings, so the crystal may be unstable against one.", "The hull is built from a list of measured and predicted phases of these elements, in the same method. Most of those were relaxed by a learned potential and then loosely by DFT, which in a few left the potential's cell as it was.", "In our tests the cohesive energies of 22 transition metals missed by 0.4 eV per atom on average, and a compound carries its elements' errors in proportion.", "The formation energy is relative to bcc Li, fcc Ca, ω-Ti (lower in r²SCAN than its usual form) and O₂ molecules.", "Our list of phases has no other structure of this formula, so none was compared.", "In a wide-gap oxide of Ti, V, Nb, Ta, Mo or W, the gap in r²SCAN is typically 0 to 15% below the measured edge of absorption, by our tests."], "structure": {"cell": {"a": 5.171, "c": 6.644}, "sites": [["Li", "4d", 0, 0.5, 0.25], ["Ca", "2a", 0, 0, 0], ["Ti", "2b", 0, 0, 0.5], ["O", "8i", 0.2079, 0.2079, 0.3485]], "relaxed_in": "r²SCAN", "before_relaxation": {"source": "a calculated one, made by putting other elements into a structure from the Materials Project or the Crystallography Open Database and relaxing it with the learned potential PET-OMat", "space_group": "I-42m", "cell": {"a": 5.183, "c": 6.924}, "sites": [["Li", "4d", 0, 0.5, 0.25], ["Ca", "2a", 0, 0, 0], ["Ti", "2b", 0, 0, 0.5], ["O", "8i", 0.2103, 0.2103, 0.355]]}}, "values": {"formation_energy_eV_per_atom": -2.933, "energy_above_hull_meV_per_atom": 25, "cohesive_energy_eV_per_atom": 5.59, "band_gap_eV": 4.98, "gap_is_direct": true, "least_direct_gap_eV": 4.98, "density_g_per_cm3": 3.1, "volume_Å3_per_atom": 11.1, "magnetic_order": "none", "dimensions_of_bonding": 3, "is_polar": false, "nearest_neighbours_Å": {"Ti–O": 1.82, "Li–O": 1.97, "Ca–O": 2.36}, "neighbours": {"Li": "4 O at 1.97 Å [LiO₄, with angles of 96 and 141°]", "Ca": "8 O (4 at 2.36 and 4 at 2.77 Å) [distorted CaO₈ triangular dodecahedron]", "Ti": "4 O at 1.82 Å [TiO₄ tetrahedron]", "O": "1 Ti at 1.82 Å, 2 Li at 1.97 Å and 2 Ca at 2.36 and 2.77 Å"}, "shortest_distances_of_other_pairs_Å": {"Li–Ca": 3.07, "Li–Ti": 3.07, "Li–Li": 3.32, "Ca–Ti": 3.32}, "lowest_mixture_of_other_formulas": [{"formula": "Li2TiO3", "space_group": "C2/c", "share_of_atoms": 0.75, "formation_energy_eV_per_atom": -2.871, "structure_is_from": "the Materials Project"}, {"formula": "CaO", "space_group": "Fm-3m", "share_of_atoms": 0.25, "formation_energy_eV_per_atom": -3.219, "structure_is_from": "the Materials Project"}], "energy_above_that_mixture_meV_per_atom": 25}, "notes_on_the_results": {"notes": ["Through its 4 O, Li shares edges with 4 Ca, and corners with 4 Li (Li–O–Li 137°) and 4 Ti. Through its 8 O, Ca shares edges with 8 Li and 2 Ti, and corners with 8 Ca and 4 Ti. Through its 4 O, Ti shares edges with 2 Ca, and corners with 8 Li and 4 Ca.", "No moments survive from a start with parallel spins.", "The band gap is direct, at the zone-boundary point k = (0, 0, 1). The conduction bands are as low at a point near k = (0.11, 0, 1), to within 0.01 eV. Here k is in the reciprocal axes of the conventional cell."]}, "run_times": {"relaxation_and_ground_state": ["The learned potential PET-MAD, first guess at the structure, which DFT may not use (8 atoms): 18 s on 4 vCPUs (AMD EPYC).", "r²SCAN single point, 2 runs (8 atoms): 8 s (5×5×5 k-mesh, spin-polarised) and 13 s (432 k-points) on 4 vCPUs (Intel Xeon).", "r²SCAN relaxation (8 atoms, 5×5×5 k-mesh, 4 steps): 8 s on 4 vCPUs (Intel Xeon).", "r²SCAN single point with band energies, 2 runs (8 atoms, 5×5×5 k-mesh): 7 s (bands at 10 k-points) and 10 s (bands at 67 k-points) on 4 vCPUs (Intel Xeon).", "Together these used 4.3 vCPU-minutes."]}}